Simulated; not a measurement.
{"material": "amorphous Si at 2.285 g/cm³", "nominal_atomic_percent": {"Si": 100.0}, "how_its_cells_were_made": "Learned potentials (NEPs) cooled 6 melts of about 100 atoms (starting temperature 1800 to 2000 K) at 1.6 to 100 K/ps, at the stated density. Of several coolings of each, the amorphous one of lowest energy was annealed by the learned potential PET-MAD. The amorphous ones were 6 from NEP89. VASP, in r²SCAN+rVV10 without spin, then relaxed each glass's atoms at 0 K. Springs hindered gas molecules from forming while it was hot. The density is an input. So fast a quench leaves far more dangling bonds than a real film has, and the composition may really crystallise or unmix.", "cells": 6, "density": {"method": "It's an input.", "g_per_cm3": 2.29}, "pressure": {"method": "The static pressure at that density, in r²SCAN+rVV10 by our DFT code.", "known_error": "It was within 1.5 GPa of VASP's in 19 films. It depends on the quench, and isn't a prediction of a deposited film's stress.", "gpa": -0.1}, "thermal_conductivity": {"method": "Calculated by the harmonic theory of Allen and Feldman, in r²SCAN+rVV10 without spin, by our plane-wave PAW DFT code. That relaxed each cell's atoms again at its volume, to 0.003 eV/Å, and found its force constants by perturbation theory, at 500 eV and the k-point (¼, ¼, ¼). They were interpolated to 4×4×4 wavevectors, with the long-ranged forces of the Born charges. Those forces are left out in cells 1, 2, 3, 4 and 6, where the filled and empty levels at that k-point, which may be a defect's, lie within 0.5 eV, and the levels there are smeared by 0.05 eV. A mode's diffusivity sums its couplings to the others by the heat flux, and we gave that sum's delta function a Gaussian's standard deviation of 1.1 meV, which is four spacings of the lower half of the modes. The modes have Bose–Einstein statistics, and the structure is frozen at every temperature. Anharmonicity, the long free paths of sound waves, any electrons' heat and a film's interfaces are left out.", "known_error": "It failed its check, and can read far too low. For 17 films of silicon nitride, silicon and carbon at room temperature, it gave a median 0.7 of the measured value, and 0.4 to 1.0 for eight in ten. It told them apart no better than one constant does. Hydrogenated silicon came out at a third of the measured value, and a bulk diamond-like carbon at under a tenth. Three carbon films read 0.8 to 1.5 at room temperature, and 0.4 to 0.9 at 100 K.", "numerical_tests": "In tests on ten networks' cells, more k-points moved the value at 300 K by 1% or less, and the Born charges' forces by up to 3%. Twice the atoms raised silicon's by 11%. VASP's force constants, with our own sum, agreed within about 1% in one cell.", "cautions": ["Some of these results are doubtful; see the notes after them."], "at_300_k_w_per_m_k": 0.833, "its_standard_error_over_the_cells": 0.02, "by_cell_at_300_k_w_per_m_k": {"1": 0.8, "2": 0.883, "3": 0.898, "4": 0.797, "5": 0.807, "6": 0.811}, "thermal_diffusivity_at_300_k_mm2_per_s": 0.504, "by_temperature_w_per_m_k": {"100 K": 0.504, "150 K": 0.662, "200 K": 0.75, "250 K": 0.801, "300 K": 0.833, "400 K": 0.867, "500 K": 0.884, "600 K": 0.894}, "notes_on_the_results": {"cautions": ["In every cell, halving or doubling the Gaussian changes the value at 300 K by 14 to 19%.", "In every cell, halving or doubling the Gaussian changes the value at 100 K by 19 to 25%."]}}, "minimum_thermal_conductivity": {"method": "Cahill and Pohl's formula, for comparison, with the speeds of sound from Voigt's averages of VASP's r²SCAN+rVV10 elastic constants. For those a learned potential proposed how the ions follow a strain.", "known_error": "For 17 films, the value at 300 K was a median 0.75 of the measured one, and 0.55 to 1.5 for eight in ten. It told them apart no better than one constant does.", "longitudinal_and_transverse_speeds_km_per_s": [7.89, 4.58], "at_300_k_w_per_m_k": 1.0, "at_high_temperature_w_per_m_k": 1.3}, "thermodynamics": {"method": "Our harmonic sums over the same r²SCAN+rVV10 modes of our DFT code, at constant volume.", "known_error": "They weren't checked against measurements. They leave out anharmonicity, expansion, the glass transition and the configurational entropy.", "heat_capacity_j_per_g_k": {"100 K": 0.296, "150 K": 0.463, "200 K": 0.585, "250 K": 0.667, "300 K": 0.722, "400 K": 0.787, "500 K": 0.821, "600 K": 0.84}, "vibrational_entropy_at_300_k_j_per_k_and_mole_of_atoms": 20.7, "zero_point_energy_mev_per_atom": 58.2}, "vibrations": {"method": "Our sums over the same harmonic r²SCAN+rVV10 modes and Allen–Feldman diffusivities of our DFT code, with the cells pooled. A participation ratio is 1 where all atoms share a mode's energy equally.", "known_error": "They weren't checked against measurements. In four cells of various glasses, VASP's wavenumbers agreed within about 5 cm⁻¹ (root mean square). So small a cell describes the lowest band poorly, and overstates a localised mode's participation ratio.", "columns": ["per cent of the modes", "their mean diffusivity in mm²/s", "per cent of the conductivity at 300 K", "their mean participation ratio at Γ", "per cent of the infrared intensity at Γ, by the Born charges of cell 5"], "by_wavenumber_per_cm": {"0 to 50": [0.4, 5.063, 4.7, null, 0.0], "50 to 100": [3.5, 1.602, 13.6, 0.54, 12.1], "100 to 150": [14.2, 0.666, 22.4, 0.6, 8.5], "150 to 200": [16.7, 0.549, 21.1, 0.6, 7.1], "200 to 250": [3.5, 1.521, 11.8, 0.48, 4.9], "250 to 300": [6.7, 0.669, 9.4, 0.51, 12.9], "300 to 350": [8.1, 0.407, 6.6, 0.48, 13.8], "350 to 400": [10.1, 0.249, 4.7, 0.45, 7.8], "400 to 450": [13.3, 0.145, 3.4, 0.4, 13.3], "450 to 500": [15.4, 0.077, 1.9, 0.33, 13.6], "500 to 550": [7.5, 0.031, 0.4, 0.14, 5.9], "550 to 600": [0.7, 0.007, 0.0, 0.05, 0.0]}}, "run_times": ["r²SCAN+rVV10 relaxation, perturbation theory and Allen–Feldman sums in our DFT code, 5 runs (100 atoms): 1,294 to 1,565 s each on 16 vCPUs (AMD EPYC).", "r²SCAN+rVV10 relaxation, perturbation theory with a field and Allen–Feldman sums in our DFT code (100 atoms): 1,673 s on 16 vCPUs (AMD EPYC)."]}